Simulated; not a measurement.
{"formula": "Bi4Si3O12", "space_group": "I-43d", "property": "the elastic constants, and the bulk, shear and Young's moduli", "method": {"name": "small strains, starting from the crystal as relaxed in r²SCAN+D4", "program": "our DFT code", "run_in": "r²SCAN+D4", "as_run": ["Our DFT code strained the relaxed crystal, in r²SCAN+D4."], "in_general": "The cell is strained slightly along each independent direction, its atoms are relaxed, and the elastic constants are read from the stresses, in the ground state's own method and magnetic order. The moduli are Hill's means for a dense polycrystal at 0 K. They say how a perfect crystal gives at first, and nothing of when it yields or breaks. Our DFT code, VASP or ABINIT gives the forces and stresses, and our own scripts fit the constants to them. Outside our DFT code they also relax the atoms, and they correct VASP's stress for its cutoff."}, "notes": ["Our DFT code strained the relaxed crystal, in r²SCAN+D4."], "values": {"bulk_modulus_in_GPa": 70, "shear_modulus_in_GPa": 57, "Young's_modulus_in_GPa": 135}, "structure": {"cell": {"a": 10.262}, "sites": [["Bi", "16c", 0.0825, 0.0825, 0.0825], ["Si", "12a", 0.375, 0, 0.25], ["O", "48e", 0.0376, 0.1184, 0.6904]], "relaxed_in": "r²SCAN+D4", "starting_structure": "a measured one from the Crystallography Open Database"}, "notes_on_the_results": {"notes": ["Elastic constants in GPa (atoms relaxed under strains of about 1%): C₁₁ = 152, C₁₂ = 29.0, C₄₄ = 54.7.", "A polycrystal, by Hill's mean: bulk modulus 70.2 GPa, shear modulus 57.4 GPa, Young's modulus 135 GPa, Poisson's ratio 0.18.", "A scan of these strained cells with the program dftd4 found no sharp step in D4."]}, "run_times": {"this_calculation": ["Our DFT code, r²SCAN+D4 relaxation in a fixed cell for the elastic constants, 3 runs (38 atoms, 32 k-points): from 27 s (2 steps) to 3.7 min (8 steps) on 16 vCPUs, summing to 5.8 min.", "dftd4, D4 dispersion coefficients under strain (38 atoms): 1 s on 4 vCPUs (Intel Xeon).", "Together these used 93 vCPU-minutes."]}}